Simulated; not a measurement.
{"formula": "CuScS2", "space_group": "R3m", "property": "effective masses", "method": {"name": "r²SCAN without spin–orbit coupling or phonons, as the bare bands' conductivity masses, averaged over each edge's carriers at 300 K", "program": "The DFT code and BoltzTraP2 26.3.1"}, "notes": ["A carrier's mass is the harmonic mean over directions.", "The distance to the next band is the least at one k-point, among the states within 0.1 eV of the edge.", "Spin–orbit coupling splits a degenerate valence top, and can make the holes' density-of-states mass lighter.", "Coordinates of k are in the reciprocal axes of the conventional cell.", "The remaining notes are on the crystal's structure and ground state.", "r²SCAN puts Cu's and Ag's filled d levels too high, so such a compound's gap is typically 0.6 to 1.1 eV too narrow, and can close."], "caution": "Some of these results are doubtful; see the notes after them.", "structure": {"cell": {"a": 3.695, "c": 18.802}, "sites": [["Cu", "3a", 0, 0, 0], ["Sc", "3a", 0, 0, 0.1436], ["S", "3a", 0, 0, 0.3897], ["S", "3a", 0, 0, 0.8816]], "relaxed_in": "r²SCAN", "starting_structure": "a calculated one from the Open Quantum Materials Database"}, "values": {"electron_mass_mₑ": 0.81, "electron_masses_by_direction_mₑ": {"in the ab plane": 0.65, "along c": 1.7}, "electron_density_of_states_mass_mₑ": 3.3, "effective_density_of_conduction_states_at_300_K_per_cm3": 1.5e+20, "conduction_bottom_at": "zone-boundary point k = (0, 0.5, 1)", "distance_to_the_next_conduction_band_eV": 1.77, "hole_mass_mₑ": 0.76, "hole_masses_by_direction_mₑ": {"in the ab plane": 0.71, "along c": 0.89}, "hole_density_of_states_mass_mₑ": 1.2, "effective_density_of_valence_states_at_300_K_per_cm3": 3.4e+19, "valence_top_at": "Γ", "distance_to_the_next_valence_band_eV": 0.0}, "ground_state": {"method": "r²SCAN", "program": "dft", "energy_above_hull_meV_per_atom": 32, "magnetic_order": "none"}, "notes_on_the_results": {"notes": ["Two bands meet at the valence top, to within 5 meV.", "The gap of these bands, 0.82 eV, is well under HSE06's with spin–orbit coupling, 1.62, so their edges may be other states than the real ones, or have other shapes.", "The remaining notes are on the crystal's structure and ground state.", "The crystal lies 32 meV per atom above another structure of this formula, a measured one (COD 1527295) in space group P3m1."], "on_the_method": {"known_error": "These bands' gap is far from HSE06's, which our tests don't cover, and a light band's mass can then be off by a factor of two or more."}}, "run_times": {"this_property": ["r²SCAN single point with band energies, 5 runs (4 atoms, 338 k-points): from 10 s (bands at 98 k-points) to 27 s (bands at 292 k-points) on 4 vCPUs (Intel Xeon), summing to 80 s.", "BoltzTraP2, band interpolation and Boltzmann transport (4 atoms, 4 bands, 609 irreducible k-points): 9 s on 4 vCPUs (Intel Xeon).", "Together these used 5.9 vCPU-minutes."]}}